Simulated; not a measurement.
{"formula": "K2HgReCl8", "space_group": "P2/m", "property": "Bader charges", "method": {"name": "r²SCAN+rVV10, with Bader's analysis of the density", "program": "our DFT code", "known_error": "In our tests on over 100 crystals, our DFT code's and VASP's mean charges of an element differed by 0.01 e in the median, and by about 0.3 e at most, in perchlorates, where our DFT code's match a calculation with all the electrons."}, "notes": ["Sites are numbered by element in the order of the structure's list, and are given only where an element's atoms differ by 0.05 e or more.", "A Bader charge is not an oxidation state: in a salt it's usually smaller, and in an alloy it also counts how the atoms share the space.", "Our own script averages the atoms' charges, and gives any maximum of the density on a bond between two like atoms of a non-metal or metalloid to those atoms.", "The values leave out spin–orbit coupling.", "The remaining notes are on the crystal's structure and ground state.", "Without a U, the gap in r²SCAN+rVV10 of a compound with moments on an open d shell can be several times too narrow.", "With spin–orbit coupling a gap in r²SCAN+rVV10 is usually too narrow, so it needn't be nearer the real one than the gap without.", "The magnetic orders were compared without spin–orbit coupling, which is strong on Re, and can change which is lowest.", "r²SCAN+rVV10 can choose the wrong magnetic order, or give one to a crystal that really has none."], "values": {"mean_charges_e": {"K": 0.87, "Hg": 0.92, "Re": 1.86, "Cl": -0.56}, "charges_of_unlike_sites_e": {"Cl1": -0.52, "Cl2": -0.59, "Cl3": -0.57}, "mean_basin_volumes_Å3": {"K": 21.3, "Hg": 23.9, "Re": 13.4, "Cl": 32.0}}, "structure": {"cell": {"a": 6.245, "b": 8.671, "c": 6.508, "beta": 95.54}, "sites": [["K", "2i", 0, 0.2595, 0], ["Hg", "1g", 0.5, 0, 0.5], ["Re", "1h", 0.5, 0.5, 0.5], ["Cl", "2m", 0.1745, 0, 0.2898], ["Cl", "2n", 0.1622, 0.5, 0.3079], ["Cl", "4o", 0.384, 0.3039, 0.718]], "relaxed_in": "r²SCAN+rVV10", "starting_structure": "a calculated one from the Alexandria database"}, "ground_state": {"method": "r²SCAN+rVV10", "program": "our DFT code", "energy_above_hull_meV_per_atom": 78, "magnetic_order": "antiferromagnetic"}, "notes_on_the_results": {"notes": ["The basins leave out 4% of the cell, where the density is under 0.001 electrons per bohr³."]}, "run_times": {"this_property": ["Our DFT code, r²SCAN+rVV10 single point with Bader charges (24 atoms, 54 k-points, spin-polarised): 45 s on 16 vCPUs (Intel Xeon)."]}}